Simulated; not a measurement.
{"formula": "SiC", "crystal": "4H-SiC", "space_group": "P6_3mc", "property": "how much a point defect lowers the lattice thermal conductivity", "of": {"defect": "Co on Si's site", "site": "2b (0.3333, 0.6667, 0.25)", "charge": -2, "unpaired_electrons": 3, "guest's_distance_from_that_site_in_r²SCAN_Å": 0.01, "masses_amu": {"Co": 58.9, "Si": 28.1}, "1e20_per_cm3_as_percent_of_the_atoms": 0.1}, "series": ["Defects on Si's site in 4H-SiC, at a charge of −2, as scatterers of heat", "Co on Si's site in 4H-SiC, at each charge, as a scatterer of heat", "Co on Si's site in different crystals, at a charge of −2, as a scatterer of heat"], "method": {"programs": "VASP 6.6.1 for the forces, phono3py 4.13 for three-phonon scattering and the Boltzmann equation, FourPhonon 1.3 for four-phonon scattering, and our own scripts for the sum over the three lowest branches, isotope scattering (by Tamura's formula), relaxations, force constants and T-matrix", "steps": ["The defect's spin and starting structure were taken from a separate search of ours in VASP, among several structures. By that search's energies in r²SCAN, set against HSE06's band edges, this is its stable charge for Fermi levels from 2.21 to 3.14 eV above the valence-band top, in a gap of 3.14 eV.", "It was relaxed in r²SCAN in supercells of 72 and 256 sites, and from r²SCAN's structure in HSE06 and in PBEsol in 72, each at that method's own lattice constants, in a uniform background charge, with its spin held. Since one k-point can distort a defect in the small supercell, r²SCAN relaxed it there with 3 symmetric ones, and the force that one alone then leaves was taken out of the other two methods' relaxations. Its distances and stretching constants are given for the large supercell in r²SCAN, and for the small one in the other two. ", "In each of those, force constants were calculated for the guest and its first neighbours, and for any far-moved or spin-bearing atoms and their neighbours, by moves of ±0.02 Å, with symmetry used for equivalent atoms. In r²SCAN's small supercell that was done for the nearest 17 atoms, out to about the second neighbours, and every method takes the outer ones' part from there. HSE06 and PBEsol take the change from the small supercell to the large one from r²SCAN. Further out, to about 8 Å, the change in the force constants comes from the defect's strain and the pure crystal's third-order constants.", "Each phonon's rate of scattering is the T-matrix's, which holds to all orders for one defect in an endless crystal (after Mingo and others, 2010). It's averaged over the defect's orientations, multiplied by the concentration, and added to the phonon's other rates. A rate that is given for a frequency is a weighted mean over the phonons within about 12% of it, each scaled to it as the fourth power (or within about 20% and as the square, for the pure crystal's). So near a sharp resonance it can be far from the rate at that very frequency. Mass and bonds interfere, so their separate parts don't add up to the whole. A resonance here is a frequency at which one scattering channel's phase shift rises through an odd multiple of π/2, where that channel scatters as strongly as it can. It may be sharp or very broad, and is counted only if the shift goes on by at least 0.1π before it falls back. The shifts are found with the crystal's spectrum smoothed over about 0.2% of its highest frequency, so a resonance that needs a sharper feature of that spectrum, such as a flat band's edge, isn't counted. In 200 tests on coarser grids of frequencies and wavevectors, 96% gave the same result within 3%. In the others the lowest resonance moved by up to 60%, or was found on only one grid.", "The pure crystal was relaxed in each method, at 0 K and with no thermal expansion. HSE06's was relaxed in r²SCAN with the hybrid's change in the forces and stress added, as found in a supercell of 72 atoms.", "Its harmonic force constants come from moving each atom by ±0.02 Å, in r²SCAN in a supercell of 256 atoms. HSE06's and PBEsol's are those, plus the method's own difference from r²SCAN in 72 atoms. Each supercell has one k-point, away from Γ, and a cutoff of 420 eV. The dipoles' long-range part has VASP's Born charges in PBEsol, and the electronic permittivity in r²SCAN from our DFT code. It's multiplied by 1.02 in HSE06 and 0.92 in PBEsol, as fitted to their distant force constants.", "Its third- and fourth-order constants were fitted to the forces in small, randomly shaken supercells, in r²SCAN and in PBEsol. HSE06 has no fit of its own. It takes r²SCAN's, with the third order multiplied by 1.03, the ratio of the two methods' cubic forces in one shaken supercell.", "The conductivity is the lattice's alone, with three-phonon, four-phonon and natural isotope scattering, and is a mean over directions unless one is named. Relaxation times were summed over a mesh of 3,703 wavevectors, except in the three lowest branches, which our own script summed over 6,000 distinct ones that crowd towards Γ. There the three- and four-phonon rates are interpolated, with the three-phonon ones near Γ calculated on meshes two and four times as fine. For longer waves than were calculated, both are taken to fall as the square of the frequency. What the full solution of the Boltzmann equation adds to the relaxation times' result was taken from a mesh of 1,125 wavevectors, and the tunnelling between branches was added."], "known_error": "This method missed our pass mark against measurements at 300 K. For 11 impurities that give few free carriers, r²SCAN's added thermal resistivity is typically off by a factor of 1.6, either way, where the mark was 1.5. The worst three are off by 2.5 to 3, and the conductivity itself typically by 22%. Of 21 pairs of their samples that differ clearly, 15 are in the right order. A twelfth impurity gave no result. It's much worse for dopants that give free carriers. For five in Si, 3C-SiC and GaN, the measured added resistivity is typically four times r²SCAN's, and can be far more, probably because the carriers' own scattering is left out. So these values aren't those of a crystal with that many free carriers. The change in the force constants is cut off beyond the nearest atoms, in every method alike. Against r²SCAN's own forces for a frozen sound wave, on ten dopants, that put the bonds' part of the scattering off by about 10% in the middle of the acoustic band, and by a typical factor of 1.5 (2.7 at worst) at the lowest frequencies tested, either way. Against published calculations of 12 defects, r²SCAN's added resistivity is within 40% for nine. For three shallow dopants it's about two to four times smaller than theirs, which we haven't explained."}, "results": {"r²SCAN": {"mean_conductivity_at_300_K_without_free_carriers_W_per_m_K": {"pure": 412, "1e17 per cm³": 411, "1e18 per cm³": 400, "1e19 per cm³": 337, "1e20 per cm³": 199, "1e21 per cm³": 87.5}, "defects_per_cm3_that_lower_it_by": {"a tenth": 4.3e+18, "half": 9e+19}, "with_1e20_defects_per_cm3": {"fall_at_300_K_percent": 52, "added_thermal_resistivity_at_300_K_m_K_per_kW": 2.6, "conductivity_at_300_K_with_part_of_the_scattering_W_per_m_K": {"the change of mass alone": 256, "the change of the bonds alone": 282}, "other_conductivities_W_per_m_K": {"across c, at 300 K": {"pure": 438, "with_defects": 204}, "along c, at 300 K": {"pure": 360, "with_defects": 190}, "at 200 K": {"pure": 898, "with_defects": 357}, "at 400 K": {"pure": 260, "with_defects": 142}, "at 600 K": {"pure": 150, "with_defects": 95.2}, "with boundaries that limit free paths to 20 nm, at 300 K": {"pure": 32.1, "with_defects": 24.7}, "with boundaries that limit free paths to 100 nm, at 300 K": {"pure": 93.8, "with_defects": 52.3}, "with boundaries that limit free paths to 1000 nm, at 300 K": {"pure": 233, "with_defects": 96.9}}, "below_which_half_of_the_heat_is_carried_by_relaxation_times_at_300_K": {"frequency_THz": {"pure": 5.1}, "free_path_nm": {"pure": 700}}, "mean_scattering_rates_of_phonons_at_300_K_per_ns": {"2 THz": {"by_the_defects": 0.19, "by_their_mass_alone": 0.094, "by_their_bonds_alone": 0.066, "in_the_pure_crystal": 1.9}, "3 THz": {"by_the_defects": 1.3, "by_their_mass_alone": 0.56, "by_their_bonds_alone": 0.34, "in_the_pure_crystal": 6.6}, "4 THz": {"by_the_defects": 7.9, "by_their_mass_alone": 2.3, "by_their_bonds_alone": 1.2, "in_the_pure_crystal": 6.6}, "6 THz": {"by_the_defects": 330, "by_their_mass_alone": 30, "by_their_bonds_alone": 11, "in_the_pure_crystal": 22}, "8 THz": {"by_the_defects": 93, "by_their_mass_alone": 120, "by_their_bonds_alone": 100, "in_the_pure_crystal": 30}, "12 THz": {"by_the_defects": 93, "by_their_mass_alone": 49, "by_their_bonds_alone": 81, "in_the_pure_crystal": 100}}}, "lowest_resonance": {"frequency_THz": 6.0}, "the_guest's_neighbours": [{"to": "3 C", "distance_Å": 2.0, "stretching_constant_eV_per_Å2": 7.1}, {"to": "1 C", "distance_Å": 2.01, "stretching_constant_eV_per_Å2": 7.0}], "Si's_neighbours_in_the_pure_crystal": [{"to": "4 C", "distance_Å": 1.89, "stretching_constant_eV_per_Å2": 10.0}], "principal_stiffnesses_against_moving_that_atom_alone_eV_per_Å2": {"Co": [14.7, 14.8, 14.8], "Si in the pure crystal": [25.7, 26.5, 26.5]}}, "HSE06": {"mean_conductivity_at_300_K_without_free_carriers_W_per_m_K": {"pure": 454, "1e17 per cm³": 452, "1e18 per cm³": 438, "1e19 per cm³": 364, "1e20 per cm³": 211, "1e21 per cm³": 90.9}, "defects_per_cm3_that_lower_it_by": {"a tenth": 3.7e+18, "half": 7.9e+19}, "with_1e20_defects_per_cm3": {"fall_at_300_K_percent": 53, "added_thermal_resistivity_at_300_K_m_K_per_kW": 2.5, "conductivity_at_300_K_with_part_of_the_scattering_W_per_m_K": {"the change of mass alone": 275, "the change of the bonds alone": 306}, "other_conductivities_W_per_m_K": {"across c, at 300 K": {"pure": 482, "with_defects": 216}, "along c, at 300 K": {"pure": 396, "with_defects": 202}, "at 200 K": {"pure": 973, "with_defects": 371}, "at 400 K": {"pure": 287, "with_defects": 152}, "at 600 K": {"pure": 165, "with_defects": 102}, "with boundaries that limit free paths to 20 nm, at 300 K": {"pure": 33.0, "with_defects": 25.5}, "with boundaries that limit free paths to 100 nm, at 300 K": {"pure": 98.2, "with_defects": 54.4}, "with boundaries that limit free paths to 1000 nm, at 300 K": {"pure": 251, "with_defects": 101}}, "below_which_half_of_the_heat_is_carried_by_relaxation_times_at_300_K": {"frequency_THz": {"pure": 5.1}, "free_path_nm": {"pure": 820}}, "mean_scattering_rates_of_phonons_at_300_K_per_ns": {"2 THz": {"by_the_defects": 0.19, "by_their_mass_alone": 0.094, "by_their_bonds_alone": 0.07, "in_the_pure_crystal": 1.8}, "3 THz": {"by_the_defects": 1.4, "by_their_mass_alone": 0.56, "by_their_bonds_alone": 0.36, "in_the_pure_crystal": 6.0}, "4 THz": {"by_the_defects": 8.1, "by_their_mass_alone": 2.3, "by_their_bonds_alone": 1.2, "in_the_pure_crystal": 5.9}, "6 THz": {"by_the_defects": 330, "by_their_mass_alone": 30, "by_their_bonds_alone": 11, "in_the_pure_crystal": 20}, "8 THz": {"by_the_defects": 94, "by_their_mass_alone": 110, "by_their_bonds_alone": 100, "in_the_pure_crystal": 30}, "12 THz": {"by_the_defects": 90, "by_their_mass_alone": 49, "by_their_bonds_alone": 74, "in_the_pure_crystal": 91}}}, "lowest_resonance": {"frequency_THz": 6.0}, "the_guest's_neighbours": [{"to": "3 C", "distance_Å": 2.0, "stretching_constant_eV_per_Å2": 7.9}, {"to": "1 C", "distance_Å": 2.02, "stretching_constant_eV_per_Å2": 7.5}], "Si's_neighbours_in_the_pure_crystal": [{"to": "4 C", "distance_Å": 1.88, "stretching_constant_eV_per_Å2": 10.5}], "principal_stiffnesses_against_moving_that_atom_alone_eV_per_Å2": {"Co": [15.4, 15.7, 15.7], "Si in the pure crystal": [26.4, 27.1, 27.1]}}, "PBEsol": {"mean_conductivity_at_300_K_without_free_carriers_W_per_m_K": {"pure": 415, "1e17 per cm³": 413, "1e18 per cm³": 400, "1e19 per cm³": 330, "1e20 per cm³": 191, "1e21 per cm³": 83.3}, "defects_per_cm3_that_lower_it_by": {"a tenth": 3.5e+18, "half": 7.6e+19}, "with_1e20_defects_per_cm3": {"fall_at_300_K_percent": 54, "added_thermal_resistivity_at_300_K_m_K_per_kW": 2.8, "conductivity_at_300_K_with_part_of_the_scattering_W_per_m_K": {"the change of mass alone": 254, "the change of the bonds alone": 276}, "other_conductivities_W_per_m_K": {"across c, at 300 K": {"pure": 440, "with_defects": 194}, "along c, at 300 K": {"pure": 363, "with_defects": 183}, "at 200 K": {"pure": 888, "with_defects": 335}, "at 400 K": {"pure": 262, "with_defects": 137}, "at 600 K": {"pure": 151, "with_defects": 92.1}, "with boundaries that limit free paths to 20 nm, at 300 K": {"pure": 31.6, "with_defects": 24.0}, "with boundaries that limit free paths to 100 nm, at 300 K": {"pure": 92.0, "with_defects": 50.1}, "with boundaries that limit free paths to 1000 nm, at 300 K": {"pure": 230, "with_defects": 92.7}}, "below_which_half_of_the_heat_is_carried_by_relaxation_times_at_300_K": {"frequency_THz": {"pure": 4.9}, "free_path_nm": {"pure": 850}}, "mean_scattering_rates_of_phonons_at_300_K_per_ns": {"2 THz": {"by_the_defects": 0.22, "by_their_mass_alone": 0.11, "by_their_bonds_alone": 0.078, "in_the_pure_crystal": 2.2}, "3 THz": {"by_the_defects": 1.6, "by_their_mass_alone": 0.66, "by_their_bonds_alone": 0.42, "in_the_pure_crystal": 6.0}, "4 THz": {"by_the_defects": 11, "by_their_mass_alone": 2.8, "by_their_bonds_alone": 1.5, "in_the_pure_crystal": 5.8}, "6 THz": {"by_the_defects": 270, "by_their_mass_alone": 42, "by_their_bonds_alone": 17, "in_the_pure_crystal": 23}, "8 THz": {"by_the_defects": 100, "by_their_mass_alone": 90, "by_their_bonds_alone": 120, "in_the_pure_crystal": 35}, "12 THz": {"by_the_defects": 98, "by_their_mass_alone": 43, "by_their_bonds_alone": 89, "in_the_pure_crystal": 100}}}, "lowest_resonance": {"frequency_THz": 5.7}, "the_guest's_neighbours": [{"to": "3 C", "distance_Å": 1.97, "stretching_constant_eV_per_Å2": 7.4}, {"to": "1 C", "distance_Å": 1.98, "stretching_constant_eV_per_Å2": 7.3}], "Si's_neighbours_in_the_pure_crystal": [{"to": "4 C", "distance_Å": 1.89, "stretching_constant_eV_per_Å2": 10.1}], "principal_stiffnesses_against_moving_that_atom_alone_eV_per_Å2": {"Co": [13.9, 13.9, 14.0], "Si in the pure crystal": [24.6, 25.3, 25.3]}}}, "agreement": "At 300 K, 1e20 of these defects per cm³ lower the mean conductivity by 52% in r²SCAN, 53% in HSE06 and 54% in PBEsol. So the methods agree closely on the added resistivity, whose largest value is 1.12 times the smallest. Beside that of the Si that it replaces, the guest's mean stiffness is 44% lower in r²SCAN, 42% lower in HSE06 and 44% lower in PBEsol. In every method the changes of mass and of the bonds scatter about equally. The lowest resonance is at 6.0 THz in r²SCAN, 6.0 THz in HSE06 and 5.7 THz in PBEsol.", "structure": {"host": {"cell_in_Å": {"r²SCAN": {"a": 3.076, "c": 10.071}, "HSE06": {"a": 3.069, "c": 10.048}, "PBEsol": {"a": 3.079, "c": 10.08}}, "sites_in_r²SCAN": [["Si", "2a", 0.0, 0.0, 0.0], ["Si", "2b", 0.3333, 0.6667, 0.25], ["C", "2a", 0.0, 0.0, 0.1874], ["C", "2b", 0.3333, 0.6667, 0.4381]], "starting_structure": "a calculated one from the Alexandria database"}, "the_guest's_place_in_r²SCAN_as_fractions_of_the_cell": [0.334, 0.667, 0.251], "nearby_atoms_in_r²SCAN_in_Å_from_the_guest_with_x_along_a_and_y_in_the_plane_of_a_and_b": [["Co", 0.0, 0.0, 0.0], ["C", 0.0, -1.88, -0.67], ["C", -1.63, 0.94, -0.67], ["C", 1.63, 0.94, -0.67], ["C", 0.0, 0.0, 2.01], ["Si", 0.0, -1.75, 2.51], ["Si", -1.51, 0.88, 2.51], ["Si", -1.54, 2.64, -0.02], ["Si", 1.51, -2.66, -0.02], ["Si", 3.06, 0.02, -0.02], ["Si", 1.54, 0.89, -2.5], ["Si", 1.52, 0.88, 2.51], ["Si", 1.54, 2.64, -0.02], ["Si", -3.06, 0.02, -0.02], ["Si", -1.51, -2.65, -0.02], ["Si", 0.0, -1.78, -2.5], ["Si", -1.54, 0.89, -2.5]]}, "notes": {"on all the methods": ["These values are for this defect alone, spread at random, with no clusters or precipitates. The higher concentrations may be far more than the crystal can dissolve.", "A charged defect comes with free carriers or with other defects that balance its charge, and their own scattering is left out, as is any heat that carriers conduct. For a shallow dopant, the free carriers can scatter more than the dopant does.", "The charge's pull on the ions is included only within the supercell. In 16 tests in r²SCAN, carrying it on to 11 Å by Coulomb's law typically raised the added resistivity by about 10% (from −4 to +21%), so it's probably a little low here, unless other charges screen that pull. The rates at the lowest frequencies typically rose by half, and at most nearly threefold, while some others fell. In 56 more tests it moved the lowest resonance by over 10% in about a tenth, and at most by a factor of two.", "Scattering by the defect's spin, or by its hopping between equivalent distortions, is left out.", "Spin–orbit coupling is left out.", "In r²SCAN, the added resistivity at 1e20 per cm³ changes by 2.4% without the finest mesh of wavevectors, by relaxation times, and by 1% if the second neighbours' own force constants come from the strain alone.", "In the small supercell, one k-point leaves a force of up to 0.13 eV/Å in r²SCAN on the structure that was relaxed with several. So the defect feels its periodic images strongly there, and the other methods' differences from r²SCAN are less sure.", "The pure crystal's own force constants and scattering rates were calculated once beforehand, in 392 core-hours, which the runs below leave out.", "VASP prints its BRMIX warning once in a charged cell's first, rough run, since that starts from neutral atoms' density. That one is harmless."]}, "run_times": ["r²SCAN relaxation in VASP, 2 runs (72 to 256 atoms): 503 to 3,155 s each on 32 vCPUs (AMD EPYC).", "r²SCAN relaxation in VASP (72 atoms): 139 s on 16 vCPUs (Intel Xeon).", "r²SCAN force constants in VASP, 2 runs (72 atoms): 606 to 2,486 s each on 16 vCPUs (AMD EPYC).", "the change in the force constants, and the supercell's stability, 4 runs: 1 to 2 s each on 4 vCPUs (AMD EPYC).", "r²SCAN force constants in VASP, 3 runs (256 atoms): 6,164 to 6,957 s each on 32 vCPUs (AMD EPYC, Intel Xeon).", "the T-matrix, and the Boltzmann equation in phono3py, 3 runs: 239 to 435 s each on 16 vCPUs (AMD EPYC).", "the scattering's phase shifts, for any resonances, 3 runs: 75 to 93 s each on 16 vCPUs (AMD EPYC).", "HSE06 relaxation in VASP (72 atoms): 806 s on 16 vCPUs (AMD EPYC).", "HSE06 single point, with the orbitals' phases, in VASP (72 atoms): 251 s on 16 vCPUs (Intel Xeon).", "HSE06 force constants in VASP, 2 runs (72 atoms): 2,337 to 3,684 s each on 16 vCPUs (AMD EPYC, Intel Xeon).", "PBEsol relaxation in VASP (72 atoms): 211 s on 16 vCPUs (AMD EPYC).", "PBEsol force constants in VASP (72 atoms): 686 s on 16 vCPUs (Intel Xeon)."]}